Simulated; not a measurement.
{"fragment": "CH3CH2CH2CH2", "formula": "C4H9", "face": "tetragonal MoSi₂(110)", "about": "Part of a network of reactions for the thermal atomic layer deposition of MoSi2 on itself. The slab was cut from the crystal at rev-vdW-DF2's lattice (a = 3.215, c = 7.867 Å), and is 6.8 Å thick, with its lowest 50% of atoms held and Mo and Si outermost. In rev-vdW-DF2 its surface energy is 8% above that of the lowest face that was tried, (112), at chemical potentials midway between those of the film's equilibria with its two neighbouring solids. In rev-vdW-DF2's tests of this slab with Cl, CO and an adatom, a finer k-mesh than the energies' moved an energy of adsorption by up to 0.005 eV (0.2%), a wider cell (where the site was the same) by 0.007 eV (0.3%), and more held layers by 0.04 eV (2.1%), where the percentages are of those energies' mean size. The film is taken to be this form of the crystal, though it may grow in another, or be amorphous.", "method": "Plane-wave PAW DFT. rev-vdW-DF2 made the structures and vibrations, from starts that learned potentials proposed, and r²SCAN+rVV10, optB88-vdW and RPBE are single points on those structures. optB88-vdW is close kin to rev-vdW-DF2, so their agreement shows little, and RPBE has no dispersion, so it binds large fragments too weakly. A star marks what is adsorbed. Each fragment is alone in its cell on a clean face, where a film that grows is crowded and rough. Energies are electronic, with no zero-point energy unless they say so. The slab is Mo28Si56, with its lowest 42 atoms held, in a cell of 1.25 nm² by 25 Å, with a dipole correction. Its k-mesh is 2×2 shifted for structures and 3×3 for energies, which are extrapolated from a Gaussian smearing of 0.2 eV. Each energy had a search for lower electronic states. rev-vdW-DF2's also tested for a magnet, and the other methods have spin only where it found one. Free molecules and solids were relaxed in rev-vdW-DF2 too, in cells and meshes of their own, and each method has one cutoff for them and the slab. Atoms count as bonded within 1.22 times the sum of their covalent radii plus 0.1 Å, and hollows of different stacking aren't told apart. Wavenumbers are with the slab held still, so by the reduced mass the stretch of a bond to one of its atoms is too low, by up to about half where that atom is much the lighter.", "search": "The learned potential PET-MAD relaxed 112 starts, which were made by docking it at random sites. It then tried 64 changes to the lowest. Another learned potential relaxed 144 more starts. DFT relaxed 5 of the proposed structures.", "known_errors": ["Against 9 binding energies of H, O and small molecules on Ru, Rh and Ir, derived from measurements, the mean absolute error was 0.33 eV (29% of the mean size) in rev-vdW-DF2, 0.49 (43%) in r²SCAN+rVV10, 0.33 (29%) in optB88-vdW and 0.29 (25%) in RPBE. In rev-vdW-DF2, all of them were too strong. RPBE's error is mostly that of NH₃ and two alkanes, which it binds too weakly or not at all. In rev-vdW-DF2, 7 differences between them of over 0.2 eV (0.61 on average) were 25% off, and 100% had the right sign. So rev-vdW-DF2 missed our pass mark (0.2 eV and 25%, with differences under 50% off and 85% right in sign). Trends between faces are barely tested. No measured case had a halogen, a precursor or a large ligand, or was on Mo or a compound.", "A random 75 early fragments were searched again, about three times as hard and from another seed. In rev-vdW-DF2 that found a state over 0.1 eV lower (3% of a mean formation energy) in 6 of them, by at most 0.8 eV. The larger ones among them had had about 50 to 65 starts on PET-MAD, where later ones have 112."], "formation_energy_eV": {"reaction": "4 CH4(g) → CH3CH2CH2CH2* + 3.5 H2(g)", "rev-vdW-DF2": 1.92, "r²SCAN+rVV10": 2.22, "optB88-vdW": 1.82, "RPBE": 3.25, "range": "1.43 eV, 62% of their mean size (0.40 eV without RPBE)", "signs": "agree"}, "in_rev-vdW-DF2": {"bonded": "C to 1 Si; H to 1 Mo", "bonds_to_the_slab_Å": {"C1–Si(s)": [1.95], "H8–Mo(s)": [2.02]}, "own_bonds_Å": {"C1–C4": 1.53, "C4–C7": 1.52, "C7–C10": 1.52}, "bader_charge_e": -0.6, "bader_charges_e": {"C1": -0.59, "C4": 0.05, "C7": 0.05, "C10": 0.03}, "work_function_eV": {"clean": 4.45, "with_it": 4.04}, "d_band_centre_of_the_bonded_atoms_when_clean_eV": -0.11, "largest_move_of_a_slab_atom_Å": 0.53, "poses_and_their_eV_above_it_on_the_structures_mesh": [["C to 1 Si; H to 1 Mo", 0.0], ["C to 1 Si; H to 1 Mo (×2)", 0.08], ["C to 1 Mo", 0.31]], "structure_Å": "C1 0.00 0.00 2.47; H2 0.02 1.05 2.80; H3 -1.01 -0.39 2.70; C4 1.04 -0.81 3.23; H5 2.06 -0.41 3.03; H6 0.87 -0.70 4.32; C7 1.03 -2.31 2.91; H8 1.48 -2.44 1.87; H9 0.00 -2.70 2.89; C10 1.92 -3.15 3.81; H11 2.96 -2.80 3.77; H12 1.58 -3.10 4.85; H13 1.91 -4.21 3.50; Si(s) 0.19 0.02 0.53; Mo(s) 1.03 -2.48 -0.09"}, "run_times": ["a search for a fragment's poses with the learned potential PET-MAD (97 atoms): 661 s on 16 vCPUs (Intel Xeon).", "relaxations with a learned potential, and not DFT (97 atoms): 32 s on one shared H100.", "rev-vdW-DF2 relaxation of a slab, 6 runs (84 to 97 atoms): 23 to 534 s each on 16 vCPUs (AMD EPYC, Intel Xeon).", "rev-vdW-DF2 single point on a slab, with a search for lower electronic states, 3 runs (84 to 97 atoms): 23 to 338 s each on 16 vCPUs (AMD EPYC).", "r²SCAN+rVV10 single point on a slab, with a search for lower electronic states, 2 runs (84 to 97 atoms): 89 to 117 s each on 16 vCPUs (AMD EPYC).", "optB88-vdW single point on a slab, with a search for lower electronic states, 2 runs (84 to 97 atoms): 34 to 91 s each on 16 vCPUs (AMD EPYC, Intel Xeon).", "RPBE single point on a slab, with a search for lower electronic states, 2 runs (84 to 97 atoms): 37 to 123 s each on 16 vCPUs (AMD EPYC, Intel Xeon).", "rev-vdW-DF2 force constants of an adsorbate by finite differences in the DFT code, 3 runs (97 atoms): 401 to 577 s each on 16 vCPUs (AMD EPYC, Intel Xeon)."]}